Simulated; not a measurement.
{"formula": "LiF", "space_group": "Fm-3m", "property": "the optical frequencies, with the atoms that move in each", "method": {"name": "lattice dynamics at Γ, starting from the crystal as relaxed in optB86b-vdW", "program": "VASP 6.6.1", "run_in": "optB86b-vdW", "as_run": ["VASP calculated the vibrations at Γ from displacements in optB86b-vdW, for the relaxed crystal."], "in_general": "The harmonic frequencies at the zone centre of the primitive cell are calculated in the ground state's own method and magnetic order, for a metal or an insulator. They leave out the longitudinal shift, anharmonicity and the rest of the zone, so they can't show that a crystal is stable. Against 15 or more crystals' measurements, r²SCAN's and HSE06's highest frequency was typically 2 or 3% off, more if soft. Our DFT code gives the force constants, or VASP the forces on displaced atoms, from which our own scripts take them. The scripts impose the crystal's symmetry and the acoustic sum rule, and find the modes."}, "notes": ["VASP calculated the vibrations at Γ from displacements in optB86b-vdW, for the relaxed crystal."], "values": {"lowest_optical_vibration_at_Γ_in_cm⁻¹": 306, "highest_vibration_at_Γ_without_the_longitudinal_shift_in_cm⁻¹": 306}, "structure": {"cell": {"a": 4.03}, "sites": [["Li", "4a", 0, 0, 0], ["F", "4b", 0.5, 0.5, 0.5]], "relaxed_in": "optB86b-vdW", "starting_structure": "a measured one from the Crystallography Open Database"}, "notes_on_the_results": {"notes": ["Optical vibrations at Γ in cm⁻¹: 306 (×3). Its kinetic energy is 73% Li and 27% F. In a polar crystal these are the transverse frequencies.", "Each element's frequency in cm⁻¹, if one of its atoms moved in every primitive cell, all in step, with the other atoms held, as a root mean square over sites and directions: Li 262 and F 158. That leaves out the forces between an atom and its own copies, the nearest 2.8 Å away, so an atom that moved alone could be far faster. The root mean square of all the frequencies at Γ, with the three acoustic ones as zero, is 216 cm⁻¹."]}, "run_times": {"this_calculation": ["VASP, optB86b-vdW forces in one displaced cell for Γ phonons, 2 runs (2 atoms, 8×8×8 k-mesh): 10 to 46 s each on 16 vCPUs."]}}